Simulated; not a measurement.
{"formula": "Ca4Ta2O9", "space_group": "P2_1/c", "property": "point defect", "of": {"defect": "interstitial Ca"}, "method": {"name": "r²SCAN supercell at one k-point, searched from several starting structures in PBEsol, relaxed in VASP, given its energies by single points in our DFT code, corrected for its size, and set against HSE06's band edges", "program": "VASP 6.6.1 for the supercells' structures, with our DFT code for their energies, our DFT code for the band edges and the permittivity, and pydefect 0.10.1 for the correction", "known_error": "This sort of defect wasn't checked systematically, but donors' levels deeper than 0.1 eV were 0.4 eV from measured ones on average, and anion vacancies' 0.6 eV; formation energies were 0.5 eV off for Schottky and Frenkel pairs, nearly all in halides, and a like calculation of neutral oxygen vacancies was 0.8 eV off. All those tests but the oxygen vacancies' had VASP's energies for the supercells, and not our DFT code's. The cells weren't relaxed again in our DFT code, which would usually change the energies only slightly. A capture's relaxation and emission peak are more sensitive to that."}, "notes": ["Charges from +2 to 0 were calculated, in a supercell of 120 atoms whose images lie 11.0 Å apart. There, at one mean-value k-point, away from Γ, VASP relaxed seven defect structures with PBEsol, and then, with r²SCAN, the best at each charge that the defect held. A relaxation stops, often at its first step in the second functional, once it is predicted to gain under 4 meV more in the first or 8 meV in the second, and that gain is counted. One that runs out of steps may have up to 50 meV left. The size correction (after Kumagai and Oba) uses a static permittivity of 19 to 36 by axis.", "Only its likeliest places were calculated, so a lower one may have been missed. Only the nearest neighbours are listed, so longer bonds may be left out. In such a compound of Ta, HSE06's gap may be too wide as well as too narrow, and the levels' depths err with it. The edges' error also passes into the formation energies of charged states, and of those with a shallow or localised carrier.", "The remaining notes are on the crystal's structure and ground state.", "In a wide-gap oxide of Ti, V, Nb, Ta, Mo or W, the gap in r²SCAN is typically 0 to 15% below the measured edge of absorption, by our tests."], "caution": "Some of these results are doubtful; see the notes after them.", "structure": {"cell": {"a": 9.807, "b": 5.519, "c": 17.046, "beta": 124.04}, "sites": [["Ca", "2a", 0, 0, 0], ["Ca", "2d", 0.5, 0, 0.5], ["Ca", "4e", 0.0463, 0.0196, 0.395], ["Ca", "4e", 0.2855, 0.5033, 0.7709], ["Ca", "4e", 0.3773, 0.0183, 0.0715], ["Ta", "4e", 0.174, 0.5079, 0.3358], ["Ta", "4e", 0.3322, 0.5105, 0.1641], ["O", "4e", 0.0458, 0.699, 0.7498], ["O", "4e", 0.1226, 0.6154, 0.4238], ["O", "4e", 0.172, 0.1702, 0.5533], ["O", "4e", 0.1979, 0.7039, 0.6293], ["O", "4e", 0.2236, 0.0923, 0.735], ["O", "4e", 0.2638, 0.2103, 0.4038], ["O", "4e", 0.378, 0.6783, 0.3987], ["O", "4e", 0.4434, 0.6183, 0.1069], ["O", "4e", 0.48, 0.2089, 0.2176]], "relaxed_in": "r²SCAN", "starting_structure": "a calculated one from the Materials Project"}, "values": {"host_band_gap_eV": 5.58, "stable_charges": [2, 1, 0], "further_charges_may_be_stable": true, "transition_levels": [{"charges": "+2/+1", "above_valence_band_eV": 4.69, "below_conduction_band_eV": 0.88, "kind": "electron localised at the defect"}, {"charges": "+1/0", "above_valence_band_eV": null, "below_conduction_band_eV": null}], "formation_energy_with_fermi_level_at_valence_band_top_eV": {"+2": -4.18, "+1": 0.51, "0": null}, "formation_energy_with_fermi_level_in_mid_gap_eV": 1.4, "growth_for_these_energies": {"favours_the_defect": "most", "chemical_potentials_from_elements_at_0_K_eV": {"Ca": -1.56}, "in_equilibrium_with": ["elemental Ta", "solid CaO from the Materials Project"]}, "opposite_growth": {"chemical_potentials_from_elements_at_0_K_eV": {"Ca": -5.67}, "in_equilibrium_with": ["O₂ gas at 1000 K and 1 bar", "solid Ca₂Ta₂O₇ (structure by analogy)"], "adds_to_formation_energy_eV": 4.11}, "unpaired_electrons": {"+2": 0, "+1": 1}, "capture_of_a_carrier": {"charge_before": 1, "captures": "hole", "zero_phonon_line_eV": 4.69, "relaxation_energy_eV": 0.99, "mean_phonon_energy_meV": 77, "huang_rhys_factor": 12.8, "classical_barrier_to_nonradiative_capture_eV": 3.49, "emission_peak_if_radiative_eV": 3.71, "emission_width_at_300_K_eV": 0.68}}, "ground_state": {"method": "r²SCAN", "program": "our DFT code", "energy_above_hull_meV_per_atom": 0, "magnetic_order": "none"}, "notes_on_the_results": {"notes": ["Aligned by the mean electrostatic potential, HSE06's valence-band top lies 0.74 eV below r²SCAN's, and its conduction-band bottom 0.34 eV above r²SCAN's, whose gap is 4.50 eV with the supercell's settings. These values leave out spin–orbit coupling, which narrows the ground state's gap by 0.05 eV. Unless it is said below, a deep level stays put while those edges move, so its depth changes by that edge's shift.", "The formation energies and levels are from single points in our DFT code with r²SCAN, at the same k-point, on the structures that VASP relaxed: the perfect cell's and the defect's at charges of +2 and 0, and also as the trapped electron distorts it. The elements' energies are our DFT code's too, as the chemical potentials are. The structures, the spins, the orbitals that decide which states count, the band masses and the relaxation that follows a capture are VASP's. So are r²SCAN's own gap and band edges above, and the energy by which the perfect crystal traps a carrier, which therefore compares only roughly with the energies here.", "At the level (+2/+1) the electron is localised on a single Ta (one with 6 O neighbours). Its energy is taken from the orbital that it fills, in the distorted cell with that orbital empty, since r²SCAN would spread it out, and moves with the conduction-band bottom from r²SCAN to HSE06. The level (+1/0) isn't given: a further electron may well be held like the one before it, but this method can't show how deeply. It isn't known whether the defect can turn negative.", "At a charge of +2, it has 5 O at 2.13 to 2.35 Å and 1 Ca at 2.52 Å, and one Ca atom has moved 0.9 Å away from it. At a charge of +1 the defect has the localised electron. 69% of its orbital is on one Ta. The Ta's 6 bonds to O, of 1.95 to 2.03 Å, lengthen by between 0.01 and 0.11 Å.", "From its element at 0 K, whatever else that would form, it costs 1.56 eV less.", "At a charge of +1 the defect can capture a hole from the valence-band top, which frees 4.69 eV. The atoms then move, by 1.7 amu^½ Å in mass-weighted distance, and give 0.99 eV to phonons, so the emission peaks at 3.71 eV. Of that relaxation, 0.30 eV is the correction for the cell's size, mostly for the ions' polarisation beyond it. The motion and its forces are only those within the cell. By the forces that set off that motion, the phonons' mean energy is 77 meV, and so the Huang–Rhys factor is 13. That makes the band 0.65 eV wide at half its height in the cold, and 0.68 eV at 300 K. The two states' parabolas cross 3.5 eV up, which is the classical barrier to capture without light. Any error in HSE06's gap passes into these energies. Stiff modes rule the phonons' mean energy, so the Huang–Rhys factor is a lower bound. The hole is taken from its band's edge, though by this method it first traps itself in this crystal, by 1.06 eV, which would lower the zero-phonon line by as much. In our tests in GaN, this method's emission peaks were 0.15 to 0.9 eV too low.", "These further numbers aren't settled. A state at a charge of 0 isn't counted, since this method can't put a further, loosely held electron on the same footing as the trapped first one. If it is counted, then by r²SCAN's own states, at +2 and 0, without the trapped one, (+2/0) lies 0.12 eV below the conduction-band bottom. A carrier in a wide orbital is counted from its band edge there, and moves with it from r²SCAN to HSE06. The energy of so spread an electron depends on the cell. At its one k-point, the perfect crystal's lowest empty level lies 0.15 eV above the conduction-band bottom.", "By this method an electron also traps itself in the perfect crystal, by 0.35 eV, so no more than the rest of its depth binds it to the defect.", "These numbers aren't settled, and are only for information. With the Fermi level at the valence-band top, the formation energy came out at 6.07 eV or less at a charge of 0. A bound isn't a run's energy, but that of the next charge with a weakly bound carrier added.", "O₂ is taken as no richer than at 1000 K and 1 bar, and all else is at 0 K. With the Fermi level less than 2.09 eV above the valence-band top its energy is below zero, so it would form until it had pushed the Fermi level back."]}, "run_times": {"this_property": ["Our DFT code, r²SCAN single point (60 atoms, 16 k-points): 13 s on 16 vCPUs (AMD EPYC).", "Our DFT code, HSE06 single point with band energies (60 atoms, 8 k-points, bands at 3 k-points): 5.3 min on 32 vCPUs (AMD EPYC).", "Our DFT code, r²SCAN single point with band energies (60 atoms, 30 k-points, bands at 4 k-points): 22 s on 16 vCPUs (AMD EPYC).", "Our DFT code, r²SCAN DFPT Γ-point phonons, permittivity and Born charges with their ground state (60 atoms, 16 k-points, further k-points of its own for the field's response): 6.3 min on 16 vCPUs (AMD EPYC).", "pydefect, finite-size charge corrections, 14 runs: 2 to 8 s each on 4 vCPUs (AMD EPYC), summing to 52 s.", "Our DFT code, r²SCAN single point, 4 runs (1 k-point): from 19 s (120 atoms) to 3.7 min (121 atoms, charged cell) on 4 vCPUs (Intel Xeon), summing to 6.8 min.", "Our DFT code, r²SCAN single point with band energies (60 atoms, 30 k-points, bands at 12 k-points): 5.3 min on 4 vCPUs (Intel Xeon).", "Its runs, timed or not, include those on the perfect crystal, and any on an element, but not those behind its hull of competing phases."]}}